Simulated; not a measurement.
{"formula": "Ag2CuAlO4", "space_group": "P2/m", "property": "orbital make-up of the electronic states", "method": {"name": "r²SCAN+U (U = 3 eV on Cu), with Löwdin's projections of the states", "program": "our DFT code", "known_error": "In our tests on eleven compounds of Cr to Ni, VASP's U, which acts on other orbitals than our DFT code's, gave the d states 1 to 9 points more of the valence edge, in one made the lowest empty state another band's, and moved the d states' centre up by up to 0.4 eV and the anion's p down by up to 0.6 in the five where those were compared, while another choice of orbitals often changes a share by 10 to 60% of itself."}, "notes": ["Our DFT code projects the states on free atoms' orbitals, made orthogonal by Löwdin's method, and our own script averages over energy, so counts and shares are approximate.", "A shell's centre is the mean energy of the middle 80% of its filled states, over all its element's atoms, and its marks are the means around their 10% and 90% points. Its count includes its share of the bonds, so a formally empty shell has one too.", "What a shell has below the lowest energy that is counted, as in the 2s bands of N, O and F, is left out, so its count can be short.", "Energies are from the valence-band top, and states are counted down to −12 eV. A shell may have gaps between its marks, so its centre is a mean and needn't be a level. Weight in a distant band can pull a mark far out, and the centre too.", "The U lowers the filled states of the shell that it acts on and raises the empty ones, so these figures depend on its size.", "The shares of the highest filled and the lowest empty state are means over any states that are degenerate with them. Those within 0.3 eV can differ, since a flatter band nearby can outweigh that state.", "The rest of the states lies in shells that aren't named, such as most elements' outer s, or in no orbital, as between the atoms. Most metals' empty p shells aren't projected on, so their neighbours' counts and shares take in part of that weight.", "The remaining notes are on the crystal's structure and ground state.", "In our tests on ten oxides and oxychlorides of divalent Cu, the gap in r²SCAN with a U missed measured ones by 0.4 eV on average, and was from 1.0 too narrow to 0.4 too wide.", "r²SCAN+U can choose the wrong magnetic order, or give one to a crystal that really has none.", "Where Cu is beyond divalent, the gap and the moments can be false: r²SCAN with a U gave both to LaCuO₃, whose films are paramagnetic metals (Wang et al., arXiv:2504.07369, 2025)."], "values": {"filled_shells": {"Ag 4d": {"electrons_per_atom": 9.7, "centre_eV": -3.6, "lower_mark_eV": -5.2, "upper_mark_eV": -1.7}, "Cu 3d": {"electrons_per_atom": 9.0, "centre_eV": -5.1, "lower_mark_eV": -7.1, "upper_mark_eV": -2.8}, "Al 3p": {"electrons_per_atom": 0.6, "centre_eV": -4.84, "lower_mark_eV": -6.9, "upper_mark_eV": -2.4}, "O 2p": {"electrons_per_atom": 5.1, "centre_eV": -3.77, "lower_mark_eV": -6.7, "upper_mark_eV": -1.3}}, "shares_within_0.3_eV_of_the_valence_band_top_percent": {"Ag 4d": 44, "O 2p": 43, "Cu 3d": 4, "the rest": 8}, "shares_within_0.3_eV_of_the_conduction_band_bottom_percent": {"O 2p": 44, "Cu 3d": 44, "Ag 4d": 3, "Al 3p": 1, "the rest": 8}, "shares_of_the_highest_filled_state_percent": {"Ag 4d": 46, "O 2p": 43, "Cu 3d": 3, "the rest": 8}, "shares_of_the_lowest_empty_state_percent": {"Cu 3d": 43, "O 2p": 38, "Ag 4d": 3, "Al 3p": 2, "the rest": 13}}, "structure": {"cell": {"a": 5.069, "b": 2.918, "c": 6.365, "beta": 105.39}, "sites": [["Ag", "1a", 0, 0, 0], ["Ag", "1e", 0.5, 0.5, 0], ["Cu", "1f", 0, 0.5, 0.5], ["Al", "1g", 0.5, 0, 0.5], ["O", "2m", 0.1268, 0, 0.3389], ["O", "2n", 0.3993, 0.5, 0.66]], "relaxed_in": "r²SCAN+U (U = 3 eV on Cu)", "starting_structure": "a calculated one, made by putting other elements into a structure from the Materials Project or the Crystallography Open Database and relaxing it with the learned potential PET-OMat"}, "ground_state": {"method": "r²SCAN+U", "program": "our DFT code", "energy_above_hull_meV_per_atom": 9, "magnetic_order": "antiferromagnetic"}, "run_times": {"this_property": ["Our DFT code, r²SCAN+U single point with density of states (16 atoms, 150 k-points, 1,026-point k-mesh for the density of states, spin-polarised): 69 s on 16 vCPUs (AMD EPYC)."]}}